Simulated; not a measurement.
{"material": "amorphous SiO₂/largely crystalline HfO₂ with an oxide layer of 75% Eu and 25% Pr", "family": "dipole layers between amorphous silica and largely crystalline hafnia", "design": {"dopant": "Eu", "codopant": "Pr", "share": 25}, "added_cations_1e14_per_cm2": {"Eu": 5.44, "Pr": 1.81}, "method": "Learned potentials made this structure. NEP89 quenched the two films, and PET-MAD relaxed them, and then, with every mass set to 25 u, melted the middle of the stack at 5000 K, held it at 3200 K for 4.5 ps, cooled it to 1400 K in 9 ps and then to 100 K, and relaxed it. r²SCAN in VASP at 420 eV (PAW, Γ point, dipole correction) then relaxed it for up to 12 steps, towards 0.12 eV/Å. Atoms tagged 0 stayed where the potentials put them, and those tagged 2 moved as one body. A threshold shift is the vacuum step of a blank, which is the same stack with a layer of HfO₂, less this stack's. The learned potential is poor for open 4f shells, so it melted Y in place of Eu, and only the DFT relaxation tells the two apart. There Eu is trivalent, with its 4f electrons held in the core, so their levels are left out of the gap. The learned potential is poor for open 4f shells, so it melted La in place of Pr, and only the DFT relaxation tells the two apart. There Pr is trivalent, with its 4f electrons held in the core, so their levels are left out of the gap. Our DFT code has no PAW file of Eu, Gd or Yb with 4f in the core, so VASP calculated these cells. The undoped ones are our DFT code's.", "check_against_measurements": "This method missed its check: for six elements, differences between mean shifts were 0.32 V off, where 0.25 was allowed and predicting no change gives 0.44. That supports a large change's direction, and not its size. The other quantities are unchecked. No measured shift was compared for Eu. No measured shift was compared for Pr.", "limits": "There is no silicon channel, gate metal or fixed charge, and the layer was put at the interface by hand. The potentials have no explicit long-range electrostatics. PET-MAD's energies favour large dipoles more than r²SCAN's do, so it probably exaggerates differences between layers. The slab's free faces can set its gap. The melt's height is fixed by an assumed volume for each oxide, which the added thickness mostly repeats.", "note": "This is one small glass. Its step scatters from glass to glass by 0.6 to 1.2 V, depending on the layer, so only the mean of many is a prediction. A state's shares are of its weight inside VASP's PAW spheres, and another division would give other shares.", "caution": "Some of these results are doubtful; see the notes after them.", "zero_of_the_shifts": "The blank only adds HfO₂ to HfO₂, which should shift nothing, yet its vacuum step lies 0.26 ± 0.05 V from that of the stack with no layer, for an unknown cause. So the zero of these shifts is unsure by about that much, and those from the blank were mostly more negative than the measured ones.", "threshold_shift_of_all_cells_V": {"mean": -0.383, "standard_error": 0.066, "cells": 128, "mean_from_the_stack_with_no_layer": -0.118}, "r2SCAN": {"vacuum_step_hafnia_less_silica_eV": -1.698, "slab_gap_eV": 4.346, "highest_filled_state_shares": {"O": 0.97, "Si": 0.01, "Hf": 0.01, "Eu": 0.0, "Pr": 0.01}, "lowest_empty_state_shares": {"O": 0.12, "Si": 0.0, "Hf": 0.87, "Eu": 0.0, "Pr": 0.0}, "threshold_shift_V": 0.106, "largest_force_left_eV_per_angstrom": 0.791, "dopants": {"Eu": {"effective_coordination_number": 5.81, "oxygen_bond_angstrom": 2.322, "share_of_its_oxygens_on_Si": 0.41, "share_of_its_oxygens_on_Hf": 0.69}, "Pr": {"effective_coordination_number": 4.54, "oxygen_bond_angstrom": 2.389, "share_of_its_oxygens_on_Si": 0.7, "share_of_its_oxygens_on_Hf": 0.3}}, "Si_O_Si_bridges": 40, "oxygens_on_one_Si": 16, "O_O_bonds": 0}, "structure_from_the_learned_potentials": {"cell_angstrom": [10.5, 10.5, 29.0], "elements": "O O O Si O Si O Si O O O Si Si O Si O Si O O Si O O O Si Si O O O Si Si O Si O Si O Si O Si O Si O O Si O Si O O O O Si O O O O O O O O O O Si O Si O Si O O O O O Si O O O O O Hf O Hf Hf Hf Hf O O O O Hf O O Hf O O Hf O O Hf O O Hf O O O Hf O O O O Hf O Hf Hf O O O Hf O Hf O Hf O Hf O O Hf O O O O O O O O O O Hf Hf O Hf O Hf O O Hf O O O O O Eu Eu Eu O O O Pr Eu O Eu Eu O O O O Pr", "tags": "00010110010111000001011011011100011010101001101101001010110000110101000111112111221121212222221222112111212122122211121211122221211211212212211211111111111111111111", "positions_angstrom": [[5.747, 2.725, 7.656], [1.735, 3.892, 5.688], [0.318, 4.396, 7.834], [6.227, 3.121, 9.192], [6.294, 5.914, 7.516], [2.897, 9.516, 13.646], [2.105, 4.222, 9.957], [0.259, 4.372, 6.207], [9.318, 0.576, 5.426], [7.545, 6.318, 14.963], [5.131, 6.697, 5.42], [0.314, 8.94, 11.966], [0.725, 4.849, 9.312], [3.237, 3.438, 12.469], [8.843, 1.992, 6.086], [10.344, 5.91, 5.804], [7.461, 5.685, 8.618], [9.013, 8.357, 6.066], [1.593, 8.544, 7.79], [5.182, 7.516, 12.817], [6.5, 4.325, 5.465], [5.618, 9.087, 9.923], [9.024, 2.666, 12.292], [5.953, 2.95, 6.067], [1.54, 7.99, 9.326], [3.991, 8.641, 12.856], [3.918, 0.04, 8.653], [10.046, 4.113, 10.21], [0.672, 6.023, 13.436], [4.298, 8.948, 9.052], [9.634, 3.344, 5.596], [9.035, 6.769, 6.268], [1.346, 0.962, 8.458], [2.021, 3.828, 11.529], [7.388, 9.742, 17.966], [6.416, 5.857, 5.887], [0.555, 8.787, 10.37], [2.049, 9.017, 6.307], [5.32, 4.242, 10.06], [10.226, 0.905, 8.489], [7.023, 6.358, 10.017], [4.352, 7.884, 7.759], [3.193, 3.701, 6.416], [0.963, 6.459, 9.356], [6.009, 5.444, 10.962], [0.735, 9.336, 5.45], [3.027, 8.282, 9.892], [4.89, 6.473, 11.588], [9.304, 1.963, 7.655], [6.693, 9.674, 16.483], [8.743, 6.346, 7.84], [9.842, 10.011, 7.762], [1.002, 2.509, 11.609], [4.4, 3.028, 5.503], [10.012, 7.714, 15.746], [3.531, 5.275, 6.897], [6.543, 1.802, 10.013], [6.854, 4.888, 12.199], [7.236, 1.981, 5.751], [2.794, 10.474, 6.415], [9.833, 9.723, 6.162], [7.792, 6.409, 5.312], [9.947, 2.666, 10.989], [8.085, 9.427, 15.636], [3.943, 6.858, 6.523], [9.759, 1.307, 10.033], [7.516, 4.09, 8.935], [5.756, 8.368, 16.367], [2.828, 7.73, 5.71], [3.059, 2.506, 7.538], [2.815, 0.906, 7.768], [5.89, 0.483, 16.002], [9.293, 5.374, 19.482], [0.553, 2.609, 17.855], [8.976, 3.765, 15.85], [0.582, 8.146, 18.119], [0.457, 5.42, 23.257], [2.359, 7.902, 20.144], [9.122, 5.769, 16.253], [6.033, 3.688, 18.175], [2.208, 8.085, 22.152], [7.456, 5.421, 23.257], [3.674, 7.716, 18.023], [7.454, 2.304, 17.802], [7.457, 6.673, 21.674], [2.137, 2.687, 20.042], [9.206, 8.084, 22.155], [5.778, 5.367, 19.404], [7.454, 3.949, 21.869], [5.703, 2.833, 22.159], [0.455, 9.199, 21.87], [9.205, 4.273, 23.684], [7.458, 0.168, 23.263], [7.454, 1.422, 21.682], [0.251, 7.477, 12.759], [0.456, 0.168, 23.264], [5.711, 9.521, 23.685], [2.206, 4.271, 23.687], [0.512, 1.432, 19.53], [9.747, 0.317, 18.253], [7.459, 9.202, 21.866], [2.448, 0.247, 19.235], [7.759, 6.509, 19.525], [10.065, 1.144, 15.394], [5.701, 1.465, 23.636], [9.155, 7.92, 20.031], [2.204, 6.713, 23.625], [0.48, 6.583, 19.399], [5.706, 6.716, 23.627], [3.955, 5.421, 23.255], [3.999, 6.357, 19.59], [3.953, 3.948, 21.867], [9.204, 9.52, 23.688], [9.208, 1.463, 23.636], [9.375, 2.112, 16.894], [5.785, 2.653, 19.996], [5.243, 1.406, 14.375], [2.204, 1.461, 23.638], [5.78, 6.456, 16.024], [5.704, 4.275, 23.681], [9.331, 8.91, 17.36], [5.391, 7.972, 20.041], [5.628, 3.346, 14.565], [2.204, 2.83, 22.162], [0.456, 6.672, 21.672], [3.956, 6.673, 21.672], [2.209, 9.519, 23.682], [2.254, 5.447, 19.226], [9.208, 6.714, 23.629], [5.132, 0.191, 19.237], [8.293, 7.184, 17.655], [0.456, 1.421, 21.68], [6.954, 5.116, 17.12], [4.015, 5.456, 16.462], [9.204, 2.833, 22.161], [3.789, 9.202, 19.343], [3.953, 1.422, 21.68], [5.709, 8.085, 22.153], [9.266, 2.232, 20.062], [3.958, 0.168, 23.263], [3.961, 9.201, 21.869], [2.334, 3.221, 15.3], [3.901, 1.76, 19.562], [0.456, 3.948, 21.87], [9.353, 9.524, 12.298], [1.535, 9.79, 12.698], [4.949, 6.564, 14.16], [3.424, 0.569, 13.864], [1.882, 7.407, 16.368], [3.696, 4.635, 14.255], [2.181, 4.036, 17.355], [4.16, 2.977, 17.948], [0.5, 5.628, 17.25], [9.776, 5.512, 14.087], [1.203, 1.742, 13.998], [7.44, 0.888, 19.491], [2.425, 8.99, 15.07], [7.857, 3.925, 13.689], [8.555, 8.069, 13.904], [1.214, 5.063, 12.255], [6.622, 8.243, 12.823], [6.457, 0.914, 13.055], [1.881, 6.133, 14.499], [7.078, 10.4, 11.093]]}, "structure_after_r2SCAN": {"cell_angstrom": [10.5, 10.5, 29.0], "elements": "O O O Si O Si O Si O O O Si Si O Si O Si O O Si O O O Si Si O O O Si Si O Si O Si O Si O Si O Si O O Si O Si O O O O Si O O O O O O O O O O Si O Si O Si O O O O O Si O O O O O Hf O Hf Hf Hf Hf O O O O Hf O O Hf O O Hf O O Hf O O Hf O O O Hf O O O O Hf O Hf Hf O O O Hf O Hf O Hf O Hf O O Hf O O O O O O O O O O Hf Hf O Hf O Hf O O Hf O O O O O Eu Eu Eu O O O Pr Eu O Eu Eu O O O O Pr", "tags": "00010110010111000001011011011100011010101001101101001010110000110101000111112111221121212222221222112111212122122211121211122221211211212212211211111111111111111111", "positions_angstrom": [[5.747, 2.725, 7.656], [1.735, 3.892, 5.688], [0.318, 4.396, 7.834], [6.266, 3.071, 9.173], [6.294, 5.914, 7.516], [2.517, 9.458, 13.408], [2.195, 4.047, 9.912], [0.259, 4.372, 6.207], [9.318, 0.576, 5.426], [7.258, 5.801, 14.722], [5.131, 6.697, 5.42], [0.06, 8.666, 11.704], [0.825, 4.74, 9.314], [3.559, 3.128, 12.267], [8.843, 1.992, 6.086], [10.344, 5.91, 5.804], [7.461, 5.685, 8.618], [9.013, 8.357, 6.066], [1.593, 8.544, 7.79], [4.806, 7.321, 12.771], [6.5, 4.325, 5.465], [5.598, 9.077, 9.906], [9.263, 2.421, 12.351], [5.953, 2.95, 6.067], [1.554, 7.91, 9.274], [3.488, 8.29, 12.873], [3.918, 0.04, 8.653], [10.167, 4.005, 10.267], [0.574, 5.789, 13.242], [4.274, 8.948, 9.041], [9.634, 3.344, 5.596], [9.035, 6.769, 6.268], [1.346, 0.962, 8.458], [2.243, 3.518, 11.449], [6.869, 9.548, 17.285], [6.416, 5.857, 5.887], [0.405, 8.665, 10.137], [2.049, 9.017, 6.307], [5.302, 4.13, 10.028], [10.226, 0.905, 8.489], [6.93, 6.339, 10.002], [4.352, 7.884, 7.759], [3.193, 3.701, 6.416], [1.11, 6.338, 9.372], [5.909, 5.38, 10.912], [0.735, 9.336, 5.45], [3.004, 8.292, 9.89], [4.675, 6.295, 11.497], [9.304, 1.963, 7.655], [6.153, 9.334, 15.83], [8.743, 6.346, 7.84], [9.842, 10.011, 7.762], [1.158, 2.262, 11.537], [4.4, 3.028, 5.503], [9.573, 7.451, 15.349], [3.531, 5.275, 6.897], [6.66, 1.747, 9.95], [6.841, 4.903, 12.129], [7.236, 1.981, 5.751], [2.794, 10.474, 6.415], [9.833, 9.723, 6.162], [7.792, 6.409, 5.312], [10.1, 2.532, 10.991], [7.518, 8.912, 15.022], [3.943, 6.858, 6.523], [9.766, 1.231, 10.032], [7.516, 4.09, 8.935], [5.169, 8.063, 16.005], [2.828, 7.73, 5.71], [3.059, 2.506, 7.538], [2.815, 0.906, 7.768], [5.368, 0.124, 15.278], [8.929, 4.949, 18.763], [0.046, 2.144, 17.4], [8.695, 3.485, 15.53], [-0.07, 7.958, 17.757], [-0.063, 4.943, 22.731], [1.799, 7.505, 19.64], [8.833, 5.442, 16.026], [5.398, 3.402, 17.607], [1.688, 7.607, 21.626], [6.936, 4.944, 22.731], [3.11, 7.371, 17.546], [6.836, 2.003, 17.235], [6.938, 6.196, 21.148], [1.622, 2.249, 19.514], [8.686, 7.607, 21.629], [5.293, 4.878, 19.082], [6.935, 3.472, 21.343], [5.184, 2.356, 21.633], [-0.064, 8.722, 21.344], [8.685, 3.796, 23.158], [6.938, -0.309, 22.737], [6.934, 0.945, 21.156], [0.183, 7.144, 12.355], [-0.064, -0.31, 22.738], [5.191, 9.044, 23.159], [1.686, 3.794, 23.161], [0.01, 0.961, 19.05], [9.186, -0.033, 17.808], [6.939, 8.725, 21.34], [1.909, -0.199, 18.76], [7.291, 5.919, 18.965], [9.302, 0.783, 15.031], [5.181, 0.988, 23.11], [8.638, 7.363, 19.57], [1.685, 6.236, 23.099], [0.008, 6.308, 18.936], [5.186, 6.239, 23.101], [3.435, 4.943, 22.729], [3.56, 5.926, 19.033], [3.433, 3.47, 21.341], [8.684, 9.042, 23.162], [8.688, 0.986, 23.11], [8.777, 1.786, 16.559], [5.207, 2.241, 19.449], [4.86, 1.4, 13.895], [1.684, 0.984, 23.112], [5.667, 6.167, 15.875], [5.184, 3.798, 23.155], [8.734, 8.662, 16.816], [4.856, 7.529, 19.53], [5.279, 3.187, 14.643], [1.684, 2.353, 21.636], [-0.064, 6.195, 21.146], [3.437, 6.196, 21.146], [1.689, 9.041, 23.156], [1.798, 5.059, 18.903], [8.689, 6.237, 23.103], [4.597, -0.252, 18.731], [7.686, 6.969, 17.168], [-0.064, 0.943, 21.154], [6.833, 4.816, 17.097], [4.169, 4.932, 16.599], [8.684, 2.355, 21.635], [3.276, 8.786, 18.931], [3.433, 0.944, 21.154], [5.189, 7.607, 21.627], [8.774, 1.863, 19.548], [3.438, -0.309, 22.737], [3.441, 8.723, 21.343], [1.802, 3.03, 14.942], [3.383, 1.319, 19.024], [-0.064, 3.47, 21.344], [9.04, 9.117, 11.963], [1.151, 9.632, 12.452], [4.692, 6.297, 14.078], [3.162, 0.459, 13.296], [1.376, 7.531, 16.049], [3.32, 4.451, 14.097], [1.6, 3.625, 17.135], [3.586, 2.445, 17.408], [0.189, 5.479, 16.899], [9.647, 5.3, 13.808], [0.679, 1.358, 13.871], [6.86, 0.539, 18.957], [1.868, 9.348, 14.89], [7.522, 3.437, 13.489], [8.229, 7.415, 13.4], [1.511, 4.708, 12.378], [6.173, 8.163, 12.741], [6.462, 1.367, 12.835], [1.679, 6.128, 14.39], [7.03, 10.335, 11.079]]}, "notes_on_the_results": {"known_limit": "Where our DFT code holds a lanthanide's 4f shell in the core, it uses pslibrary's PAW files with an added f projector. That projector was set by agreement with VASP, so a repeat in VASP isn't wholly independent. "}, "run_times": ["melt and quench of 2 cells with the learned potential PET-MAD, 64 runs (164 atoms): 2,054 to 5,279 s each on 4 vCPUs (AMD EPYC, Intel Xeon).", "r²SCAN relaxation in VASP, 128 runs (164 atoms): 1,186 to 5,922 s each on 16 vCPUs (AMD EPYC, Intel Xeon).", "HSE06 single point in VASP, 4 runs (164 atoms): 1,214 to 2,394 s each on 16 vCPUs (AMD EPYC)."]}